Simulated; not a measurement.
{"series": "the Si 2p line of Si that is bonded to two O, one N and one Si at an interface, from that of the Si there, by the stack", "what_changes": "the stack, and the atom's own place and strain", "about": "These values are gathered from the members' own records, and the series may have further members that aren't given here. A pair of members is compared in the methods that have both. The methods disagree on it if two put it in opposite orders, each by more than any stated margin, and it's otherwise too close to tell if one is within that margin. Signs are counted likewise. A percentage is null where the mean size is within the margin. Agreement between methods doesn't show that they're right.", "quantities": [{"quantity": "its shift, in eV", "methods_and_checks": ["XPS binding energies by ΔSCF in VASP 6.6.1, with plane waves to 420 eV and PAW potentials, in the screened hybrid HSE06, the meta-GGA r²SCAN and the GGA PBEsol, each self-consistent. A binding energy is the total energy with one core electron taken from one atom, less the ground state's, with the atoms held. The valence electrons relax about the hole. The hole is spherical and has no spin, and the other core electrons are frozen, so there are no multiplets, spin–orbit splittings, satellites or widths. The structures were relaxed beforehand in our DFT code's HSE06. The runs have the one k-point (¼, ¼, ¼). The electron leaves the cell, and the hole's periodic images are removed by this study's own solution of Komsa and Pasquarello's model, with the layers' calculated optical permittivities. That leaves a lone hole at its nearest interface, with the thick layer on each side going on for ever, and with any layer of under 8.5 Å between them as it is. No layer has free carriers. Each binding energy is calculated as a difference from the same line in a gas, and put on an absolute scale by the measured Si 2p at 107.3 eV in SiH₄ (as given in Ozaki, arXiv:1607.05544, 2016). A shift uses no measured value. The valence edge of Si is its bulk's, at the layer's middle in the clean stack, in each functional's own bands, and a crystal's includes spin–orbit coupling. Its distance from this cell's last filled level is our DFT code's, with r²SCAN's for PBEsol. A measurement from the Fermi level is higher by that level's height over the edge. Against measurements, this study's HSE06 values (r²SCAN's at metals) were off on average by 0.32 eV (28.4%) in 55 shifts of atoms at interfaces or defects (with the right sign in 50 of the 51 of 0.3 eV or more), 0.33 eV (12.1%) in 16 shifts between layers (with the right sign in 16 of the 16 of 0.3 eV or more) and 0.42 eV (42% of a typical shift of 1 eV) in 38 lines counted from another element's or from a metal's Fermi level. Our marks are 25% with nine right signs in ten for each of the first two groups, and 0.5 eV for the third. By those, the first misses. Without GeO₂'s values, whose miss led us to change Ge's PAW file, the first group was 0.29 eV (26.6%) off, and the first misses. 49 more measured values have no calculated one. A measured peak's assignment to a bonding is itself often inferred, and some were measured on another shell, as Ga's and Ge's 3d. Of the shifts in the first two groups, Si's 36 were 0.20 eV (10.8%) off. As a test of the frozen core, HSE06's shifts between gas molecules were set against all-electron ΔSCF in PySCF: Si 2p was, on average over 5 shifts, 0.26 eV (12%) too large. Each value is one atom's, in one small model, and atoms of one bonding differ by a few tenths of an eV in a glass. The core is frozen but for the hole."], "members": [{"member": "Si162 in a stack of Si₄O₅N₂ on Si(001), 0.9 Å into the amorphous Si₄O₅N₂ from interface 2", "HSE06": 1.91, "r²SCAN": 1.99, "PBEsol": 1.73}, {"member": "Si165 in a stack of nitrided SiO₂ on Si(001), 1.1 Å into the amorphous SiO₂ from interface 1", "HSE06": 2.51, "r²SCAN": 2.57, "PBEsol": 2.28}], "agreement": {"margin": 0.1, "all methods": {"on_each_member's_sign": {"agree": 2, "disagree": 0}, "on_each_pair's_order": {"agree": 1, "disagree": 0}}, "r²SCAN against HSE06": {"on_each_member's_sign": {"agree": 2, "disagree": 0}, "on_each_pair's_order": {"agree": 1, "disagree": 0}, "mean_difference": 0.07, "mean_absolute_difference_as_percent_of_the_mean_size": 3.2, "mean_absolute_difference_in_changes_between_members_as_percent_of_their_mean_size": 3.3}, "PBEsol against HSE06": {"on_each_member's_sign": {"agree": 2, "disagree": 0}, "on_each_pair's_order": {"agree": 1, "disagree": 0}, "mean_difference": -0.205, "mean_absolute_difference_as_percent_of_the_mean_size": 9.3, "mean_absolute_difference_in_changes_between_members_as_percent_of_their_mean_size": 8.3}}}]}